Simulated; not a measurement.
{"formula": "RbSbH2Br8", "space_group": "P-1", "property": "Mössbauer parameters", "of": {"nucleus": "121Sb"}, "method": {"name": "r²SCAN+rVV10", "program": "dft", "known_error": "In our tests its isomer shifts missed 16 measured ones by 0.5 mm/s on average, and its quadrupole couplings missed 83 measured ones of various elements, three of them Sb's, by 10% in the median."}, "notes": ["The parameters are for atoms at rest. Velocities are for the γ ray of 37.13 keV. The coupling is eQVzz, for the ground level's tabulated quadrupole moment Q of −543 mb (Stone, IAEA, INDC(NDS)-0833, 2021).", "The isomer shift is against InSb, from the density at the nucleus by a straight line that is fitted to the measured shifts of 16 sites. In our tests that line put InSb itself at +0.47 mm/s, and not at zero. How well it ranks similar crystals hasn't been tested.", "Spin–orbit coupling is left out, which can move the gradients at and beside Sb. In our tests it moved some heavy elements' by next to nothing, and Bi's in Bi₂Se₃ by over half.", "The remaining notes are on the crystal's structure and ground state.", "The gap of a halide in r²SCAN+rVV10 is typically 25 to 35% too narrow, by our tests."], "caution": "The crystal's structure or ground state is in some doubt; see the notes after the results.", "structure": {"cell": {"a": 6.52, "b": 6.586, "c": 9.385, "alpha": 76.48, "beta": 79.02, "gamma": 77.83}, "sites": [["Rb", "1a", 0, 0, 0], ["Sb", "1b", 0, 0, 0.5], ["H", "2i", 0.4541, 0.7169, 0.2709], ["Br", "2i", 0.1641, 0.221, 0.2538], ["Br", "2i", 0.0904, 0.2516, 0.6418], ["Br", "2i", 0.3616, 0.7591, 0.5237], ["Br", "2i", 0.5156, 0.6945, 0.1177]], "relaxed_in": "r²SCAN+rVV10", "starting_structure": "a calculated one from the Alexandria database"}, "values": {"sites": {"Sb": {"isomer_shift_mm_per_s": 2.74, "quadrupole_coupling_mm_per_s": -1.19, "Vzz_1e21_V_per_m2": 2.72, "asymmetry": 0.52, "Vzz_axis": "towards a neighbouring Br"}}}, "ground_state": {"method": "r²SCAN+rVV10", "program": "dft", "energy_above_hull_meV_per_atom": 35, "magnetic_order": "none"}, "notes_on_the_results": {"notes": ["By Löwdin's projections, Sb's valence shell holds 1.40 s and 2.35 p electrons, of which the p orbital along the axis of Vzz holds 0.78 electrons, and the two across it 0.79 each on average. These counts move charge from anions to cations, so they compare only between sites with like neighbours, and to about 0.03 electron. In our tests an imbalance of under 0.2 electron followed the gradient poorly. In a few test crystals an s electron was worth about −19 mm/s of shift, and a p electron +1.", "The remaining notes are on the crystal's structure and ground state.", "The crystal's relaxation moved far from the starting structure."]}, "run_times": {"this_property": ["r²SCAN+rVV10 single point with electric field gradients (12 atoms, 120 k-points): 16 s on 16 vCPUs (Intel Xeon).", "r²SCAN+rVV10 single point (12 atoms, 120 k-points): 29 s on 16 vCPUs (Intel Xeon).", "Together these used 12 vCPU-minutes."]}}